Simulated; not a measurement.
{"formula": "Fr2KGdBr6", "space_group": "Fm-3m", "property": "band gap", "method": {"name": "HSE06, without phonons or spin–orbit coupling, but for the values that name the coupling", "program": "dft", "known_error": "In our tests on ten ionic halides to which it gave 4 to 6 eV, HSE06 was 1.1 to 2.6 eV narrower than the measured band gap."}, "notes": ["That is with the moments along c, and is only an estimate, since a magnet's band edges may be other states in the two methods.", "The remaining notes are on the crystal's structure and ground state.", "Nearly all the compounds of Fr from which the hull is built are copies of like elements' compounds, so a missing competing phase is likelier than usual.", "r²SCAN+rVV10 can choose the wrong magnetic order, or give one to a crystal that really has none."], "caution": "The crystal's structure or ground state is in some doubt; see the notes after the results.", "values": {"band_gap_eV": 5.37, "gap_type": "direct", "valence_top_at": "Γ", "conduction_bottom_at": "Γ", "least_direct_gap_eV": 5.37, "band_gap_with_spin_orbit_eV": 5.14}, "structure": {"cell": {"a": 11.715}, "sites": [["Fr", "8c", 0.25, 0.25, 0.25], ["K", "4a", 0, 0, 0], ["Gd", "4b", 0.5, 0.5, 0.5], ["Br", "24e", 0.2615, 0, 0]], "relaxed_in": "r²SCAN+rVV10", "starting_structure": "a guess, made by putting other elements into another crystal's structure, with its cell estimated from like compounds, by learned potentials and a fit to DFT's volumes"}, "ground_state": {"method": "r²SCAN+rVV10", "program": "dft", "energy_above_hull_meV_per_atom": 9, "band_gap_eV": 3.76, "band_gap_with_spin_orbit_eV": 3.54, "magnetic_order": "ferromagnetic", "kind_of_order_is_decided_in_this_method": false}, "notes_on_the_results": {"notes": ["Both edges belong to the majority spin.", "The gap with spin–orbit coupling is HSE06's, less the 0.23 eV that the coupling takes from the gap in r²SCAN+rVV10 on this structure.", "The remaining notes are on the crystal's structure and ground state.", "The magnetic order is undecided, since the lowest states are too close to rank with confidence. The spins lie 8.3 Å or more apart and hardly couple, so they would be paramagnetic at all but the lowest temperatures."]}, "run_times": {"this_property": ["HSE06 single point with band energies (10 atoms, 16 k-points, bands at 2 k-points, spin-polarised): 16 s on 32 vCPUs (Intel Xeon)."]}}